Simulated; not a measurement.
{"formula": "Ca2Pd12Si7", "space_group": "P-3", "property": "optical response and colour of a metal", "method": {"name": "r²SCAN", "program": "dft", "known_error": "In our tests on 21 metals, its reflectance near 633 nm missed the measured one by 4 percentage points in the median, but by 19 to 28 in copper, TiN and AuAl₂, and in an earlier test by 38 in VN."}, "notes": ["The spectrum is that of independent particles, without local fields or spin–orbit coupling. The free electrons' damping isn't calculated, but taken as 0.1 eV. The transitions between bands are smeared by 0.1 eV, and their lifetimes, which would smooth peaks and dips, are left out.", "A reflectance is a flat surface's at normal incidence, and the colour is that of its mirror reflection in daylight. They and ε are means over polarisations. The film is free-standing and has that mean ε, and the sunlight is AM1.5G. The sphere is far smaller than the wavelength, and a value for a range is a mean over photon energy.", "The lowest plasmon is taken as the first energy at which ε₁ rises through zero with an ε₂ under 2, or under 5 if that zero is sharp. The strongest peak of energy loss can lie far higher. Over 8 eV ε₁ often grazes zero, so the plasmon can be many eV wide, and another zero could have counted. Its energy hasn't been tested against measurement."], "structure": {"cell": {"a": 10.009, "c": 3.782}, "sites": [["Ca", "2d", "1/3", "2/3", 0.2502], ["Pd", "6g", 0.0616, 0.4407, 0.7493], ["Pd", "6g", 0.1122, 0.2572, 0.2488], ["Si", "1a", 0, 0, 0], ["Si", "6g", 0.1147, 0.7092, 0.7492]], "relaxed_in": "r²SCAN", "starting_structure": "a calculated one from the Alexandria database"}, "values": {"unscreened_plasma_energy_of_free_electrons_eV": 2.82, "least_unscreened_plasma_energy_over_polarisations_eV": 2.42, "polarisation_of_plasmon_and_onset": "along c", "lowest_plasmon_eV": 16.93, "interband_onset_eV": null, "reflectance_percent": {"450 nm": 51, "550 nm": 51, "633 nm": 56, "650 nm": 57}, "permittivity_at_633_nm": {"ε1": -3.9, "ε2": 17}, "interband_ε2": {"0.5 eV": 68, "0.75 eV": 58, "1 eV": 47, "1.25 eV": 35, "1.5 eV": 23, "2 eV": 16, "3 eV": 11, "5 eV": 6.8}, "plasmonic_quality_−ε1/ε2_at_633_nm": 0.23, "colour_CIELAB": {"L*": 77, "a*": 3, "b*": 1, "C*": 3}, "sunlight_absorbed_by_an_opaque_piece_percent": 40, "daylight_through_a_10_nm_film_percent": 29, "width_of_hyperbolic_range_eV": 0.0, "absorption_of_a_small_sphere_in_water_um2_per_um3": {"400 to 700 nm": 19, "700 to 1350 nm": 5.1}, "mean_interband_ε2_from_800_to_2500_nm": 45}, "ground_state": {"method": "r²SCAN", "program": "dft", "energy_above_hull_meV_per_atom": 0, "magnetic_order": "none"}, "notes_on_the_results": {"notes": ["The free electrons' plasma energy is 2.82 eV (2.4 across c and 3.5 along c). The plasmon is given for light polarised along c, where the crystal conducts best. That polarisation's ε₁ first rises through zero at 3.58 eV, but with an ε₂ of 7.0 that is too damped to count as a plasmon. The lowest zero that is sharp, or has little loss, is the plasmon at 16.93 eV.", "For light polarised along c, the ε₂ of the transitions between bands is already over 1 at 0.3 eV, the lowest energy that is looked at, so no onset is given. A clear window, in which it stays under 1 just above the plasmon, is looked for only where the plasmon lies under 5 eV.", "At 633 nm, depending on the polarisation, it reflects 55% across c and 58% along c, a contrast of 3 points.", "The absorption of a small sphere of it in water has no strong, clear peak between 0.5 and 5 eV, but rises to 58 μm² per μm³ by 5 eV. The sphere's plasmon needs ε₁ near −3.5 and a small ε₂.", "From 4.79 eV to 5.57 eV, ε₁ is negative for one polarisation and positive for another, and that is the widest of several such stretches. But to count as hyperbolic it has to be larger in size than ε₂ in both, and no such range is 0.05 eV wide. Within that stretch it comes nearest at 5.33 eV, where ε is 0.91 + 6.9i across c and −0.83 + 6.4i along c."]}, "run_times": {"this_property": ["r²SCAN single point with independent-particle optics (21 atoms, 192 k-points, 304 bands, k·p interpolation between the k-points): 80 s on 16 vCPUs (AMD EPYC)."]}}